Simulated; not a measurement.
{"material": "amorphous SiO₂/largely crystalline HfO₂ with an oxide layer of 50% Cs and 50% Hg", "family": "dipole layers between amorphous silica and largely crystalline hafnia", "design": {"dopant": "Hg", "codopant": "Cs", "share": 50}, "added_cations_1e14_per_cm2": {"Cs": 3.63, "Hg": 3.63}, "method": "Learned potentials made this structure. NEP89 quenched the two films, and PET-MAD relaxed them, and then, with every mass set to 25 u, melted the middle of the stack at 5000 K, held it at 3200 K for 4.5 ps, cooled it to 1400 K in 9 ps and then to 100 K, and relaxed it. r²SCAN at 500 eV (PAW, Γ point, dipole correction) then relaxed it for up to 12 steps, towards 0.12 eV/Å. Atoms tagged 0 stayed where the potentials put them, and those tagged 2 moved as one body. The undoped stacks' and crystalline oxides' values were calculated beforehand in the DFT code, with the same PAW files. A threshold shift is the vacuum step of a blank, which is the same stack with a layer of HfO₂, less this stack's.", "check_against_measurements": "This method missed its check: for six elements, differences between mean shifts were 0.32 V off, where 0.25 was allowed and predicting no change gives 0.44. That supports a large change's direction, and not its size. The other quantities are unchecked. No measured shift was compared for Cs. No measured shift was compared for Hg.", "limits": "There is no silicon channel, gate metal or fixed charge, and the layer was put at the interface by hand. The potentials have no explicit long-range electrostatics. PET-MAD's energies favour large dipoles more than r²SCAN's do, so it probably exaggerates differences between layers. The slab's free faces can set its gap. The melt's height is fixed by an assumed volume for each oxide, which the added thickness mostly repeats.", "note": "This is one small glass. Its step scatters from glass to glass by 0.6 to 1.2 V, depending on the layer, so only the mean of many is a prediction. A state's shares are as the DFT code divides it among the atoms, and another division would give other shares.", "zero_of_the_shifts": "The blank only adds HfO₂ to HfO₂, which should shift nothing, yet its vacuum step lies 0.26 ± 0.05 V from that of the stack with no layer, for an unknown cause. So the zero of these shifts is unsure by about that much, and those from the blank were mostly more negative than the measured ones.", "threshold_shift_of_all_cells_V": {"mean": -1.656, "standard_error": 0.107, "cells": 99, "mean_from_the_stack_with_no_layer": -1.392}, "r2SCAN": {"vacuum_step_hafnia_less_silica_eV": 1.173, "slab_gap_eV": 1.274, "highest_filled_state_shares": {"Si": 0.0, "O": 0.95, "Hf": 0.05, "Cs": 0.0, "Hg": 0.0}, "lowest_empty_state_shares": {"Si": 0.07, "O": 0.5, "Hf": 0.0, "Cs": 0.03, "Hg": 0.41}, "threshold_shift_V": -2.699, "largest_force_left_eV_per_angstrom": 0.789, "dopants": {"Cs": {"effective_coordination_number": 4.16, "oxygen_bond_angstrom": 3.032, "share_of_its_oxygens_on_Si": 0.29, "share_of_its_oxygens_on_Hf": 0.71}, "Hg": {"effective_coordination_number": 2.37, "oxygen_bond_angstrom": 2.077, "share_of_its_oxygens_on_Si": 0.9, "share_of_its_oxygens_on_Hf": 0.1}}, "Si_O_Si_bridges": 44, "oxygens_on_one_Si": 8, "O_O_bonds": 0}, "structure_from_the_learned_potentials": {"cell_angstrom": [10.5, 10.5, 30.0], "elements": "Si Si O O Si O Si O Si Si O O O O O O Si O O Si O O Si O O O O O Si O O O O Si O O Si Si O O Si O Si Si O O Si Si O O O O O O Si O O O O O O O Si O O Si O Si Si O O Si O O O Hf Hf O Hf Hf O Hf Hf O O O O O O Hf O O O O O O O O O Hf Hf O O O Hf Hf O O O Hf O O O O Hf O Hf O O Hf Hf O Hf Hf Hf Hf O O O O O Hf O Hf O O O O O Hf O O O Hf O Cs O Hg Hg Cs O Cs Hg Cs O O Hg O", "tags": "10101111000111100010000110110000000110011110001110101001110001100001000111221222111212212211122122212112111212222121112212112121112222112121112211111111111111", "positions_angstrom": [[0.533, 3.431, 12.278], [3.743, 7.962, 6.296], [7.283, 4.078, 13.658], [6.683, 7.696, 8.191], [8.588, 5.089, 13.673], [1.198, 7.813, 9.676], [8.144, 9.957, 10.906], [2.684, 5.612, 9.297], [7.82, 4.75, 7.349], [2.595, 2.684, 7.626], [5.491, 1.182, 6.462], [4.574, 4.43, 13.187], [3.254, 6.439, 12.126], [7.794, 8.73, 11.963], [6.858, 9.829, 9.894], [7.615, 5.301, 8.868], [2.109, 6.927, 8.606], [10.08, 1.79, 8.462], [6.546, 6.772, 10.653], [6.416, 6.373, 9.076], [4.412, 10.348, 8.424], [3.906, 3.559, 7.945], [4.159, 0.345, 6.888], [3.318, 10.449, 18.901], [9.582, 9.545, 10.292], [9.396, 4.462, 7.186], [5.944, 6.185, 14.632], [4.808, 0.533, 10.946], [6.806, 7.455, 6.579], [1.114, 6.364, 7.474], [6.284, 1.548, 8.959], [2.072, 2.208, 9.062], [2.573, 7.153, 5.444], [4.028, 4.717, 9.066], [5.128, 5.672, 8.413], [0.178, 3.225, 10.696], [10.083, 8.144, 9.686], [6.64, 1.864, 7.393], [7.368, 5.939, 6.324], [2.028, 4.104, 12.381], [5.781, 4.552, 14.324], [9.915, 4.312, 13.084], [1.207, 0.624, 12.292], [9.496, 8.738, 6.651], [3.752, 9.564, 5.996], [1.523, 3.654, 6.952], [4.272, 0.35, 12.476], [0.612, 1.979, 9.714], [4.21, 4.29, 10.641], [0.493, 5.216, 5.256], [8.179, 6.307, 12.717], [6.892, 3.44, 7.116], [0.51, 1.949, 13.002], [9.544, 8.254, 8.212], [1.056, 6.641, 5.882], [8.922, 5.68, 15.143], [9.274, 7.013, 10.517], [0.884, 0.733, 10.708], [3.296, 7.754, 7.86], [2.926, 1.389, 6.735], [8.011, 1.134, 6.996], [2.777, 0.915, 12.535], [3.485, 4.828, 12.046], [10.473, 7.84, 5.699], [5.292, 7.533, 5.964], [9.605, 1.288, 6.968], [10.063, 10.273, 6.586], [5.55, 0.244, 9.549], [0.107, 3.94, 6.248], [7.954, 8.522, 6.109], [10.096, 2.412, 5.86], [7.934, 7.191, 11.432], [3.352, 2.082, 20.468], [8.325, 7.177, 18.955], [1.923, 3.918, 22.927], [8.642, 0.417, 24.309], [7.164, 2.188, 19.543], [4.641, 7.423, 22.733], [3.396, 0.419, 24.318], [6.056, 2.169, 23.208], [8.301, 3.931, 19.058], [1.943, 9.126, 19.592], [1.789, 2.295, 19.067], [9.893, 3.921, 22.722], [0.532, 2.224, 20.981], [9.892, 0.42, 22.726], [4.692, 2.173, 24.685], [6.051, 0.406, 19.092], [4.641, 0.423, 22.731], [0.809, 5.669, 23.208], [0.542, 4.052, 19.063], [0.592, 7.447, 19.109], [8.499, 2.21, 21.019], [9.89, 7.42, 22.723], [1.922, 7.421, 22.928], [3.284, 9.117, 21.06], [9.94, 2.172, 24.683], [7.5, 9.17, 24.732], [7.499, 5.665, 24.738], [7.057, 8.986, 19.059], [6.056, 9.169, 23.21], [3.041, 4.121, 18.971], [8.448, 0.911, 11.536], [2.249, 2.17, 24.744], [9.658, 7.446, 20.542], [9.739, 0.506, 20.506], [0.55, 5.688, 21.088], [2.25, 9.17, 24.743], [0.512, 9.153, 21.107], [3.394, 7.42, 24.32], [7.171, 0.419, 22.917], [4.642, 3.927, 22.733], [1.921, 0.42, 22.93], [5.822, 9.097, 20.964], [0.809, 2.169, 23.212], [5.783, 2.129, 21.087], [7.106, 5.607, 19.539], [5.807, 5.673, 21.093], [9.941, 9.166, 24.683], [8.645, 7.416, 24.309], [9.704, 3.918, 20.617], [7.498, 2.167, 24.732], [4.506, 0.324, 20.509], [4.471, 7.404, 20.621], [0.808, 9.169, 23.211], [1.874, 5.72, 19.555], [7.172, 3.919, 22.918], [3.294, 5.653, 20.971], [8.538, 5.664, 20.954], [0.76, 0.336, 19.168], [7.168, 7.417, 22.925], [3.394, 3.919, 24.319], [9.94, 5.667, 24.68], [8.644, 3.917, 24.308], [1.762, 2.122, 17.182], [8.57, 9.239, 20.412], [4.691, 5.67, 24.695], [5.494, 3.729, 15.614], [2.248, 5.67, 24.739], [4.387, 3.86, 20.558], [7.374, 8.94, 17.036], [3.062, 7.387, 19.09], [4.693, 9.172, 24.689], [6.054, 5.667, 23.216], [4.207, 9.274, 12.858], [4.61, 1.025, 16.443], [5.134, 1.258, 13.511], [1.982, 8.031, 12.382], [6.943, 1.565, 12.679], [10.429, 10.155, 16.448], [5.84, 3.885, 19.156], [2.785, 4.526, 15.994], [5.184, 7.708, 13.618], [9.506, 3.197, 16.544], [5.837, 7.302, 19.074], [0.833, 9.664, 12.902], [7.96, 7.272, 16.086], [8.617, 0.945, 18.814]]}, "structure_after_r2SCAN": {"cell_angstrom": [10.5, 10.5, 30.0], "elements": "Si Si O O Si O Si O Si Si O O O O O O Si O O Si O O Si O O O O O Si O O O O Si O O Si Si O O Si O Si Si O O Si Si O O O O O O Si O O O O O O O Si O O Si O Si Si O O Si O O O Hf Hf O Hf Hf O Hf Hf O O O O O O Hf O O O O O O O O O Hf Hf O O O Hf Hf O O O Hf O O O O Hf O Hf O O Hf Hf O Hf Hf Hf Hf O O O O O Hf O Hf O O O O O Hf O O O Hf O Cs O Hg Hg Cs O Cs Hg Cs O O Hg O", "tags": "10101111000111100010000110110000000110011110001110101001110001100001000111221222111212212211122122212112111212222121112212112121112222112121112211111111111111", "positions_angstrom": [[0.54, 2.982, 12.248], [3.743, 7.962, 6.296], [7.312, 3.932, 12.928], [6.683, 7.696, 8.191], [8.66, 4.736, 13.441], [1.192, 7.86, 9.648], [7.989, 9.892, 11.065], [2.71, 5.646, 9.343], [7.82, 4.75, 7.349], [2.595, 2.684, 7.626], [5.491, 1.182, 6.462], [4.554, 3.82, 13.004], [3.112, 5.947, 12.29], [7.763, 8.566, 12.034], [6.743, 9.785, 9.995], [7.615, 5.301, 8.868], [2.109, 6.927, 8.606], [10.08, 1.79, 8.462], [6.616, 6.66, 10.687], [6.416, 6.373, 9.076], [4.412, 10.348, 8.424], [3.906, 3.559, 7.945], [4.159, 0.345, 6.888], [2.653, 8.672, 18.809], [9.402, 9.58, 10.296], [9.396, 4.462, 7.186], [5.823, 5.681, 14.332], [4.786, 0.571, 11.022], [6.806, 7.455, 6.579], [1.114, 6.364, 7.474], [6.284, 1.548, 8.959], [2.072, 2.208, 9.062], [2.573, 7.153, 5.444], [4.028, 4.717, 9.066], [5.128, 5.672, 8.413], [0.079, 2.92, 10.702], [10.06, 8.222, 9.702], [6.64, 1.864, 7.393], [7.368, 5.939, 6.324], [2.071, 3.538, 12.264], [5.927, 4.095, 13.862], [10.037, 3.961, 13.048], [1.18, 0.162, 12.124], [9.496, 8.738, 6.651], [3.752, 9.564, 5.996], [1.523, 3.654, 6.952], [4.266, -0.229, 12.373], [0.643, 1.808, 9.676], [4.21, 4.13, 10.558], [0.493, 5.216, 5.256], [8.48, 6.18, 12.726], [6.892, 3.44, 7.116], [0.517, 1.47, 12.896], [9.544, 8.254, 8.212], [1.056, 6.641, 5.882], [8.755, 4.922, 15.038], [9.332, 7.012, 10.494], [1.001, 0.482, 10.534], [3.296, 7.754, 7.86], [2.926, 1.389, 6.735], [8.011, 1.134, 6.996], [2.725, 0.204, 12.538], [3.432, 4.383, 11.988], [10.473, 7.84, 5.699], [5.292, 7.533, 5.964], [9.605, 1.288, 6.968], [10.063, 10.273, 6.586], [5.513, 0.273, 9.598], [0.107, 3.94, 6.248], [7.954, 8.522, 6.109], [10.096, 2.412, 5.86], [8.03, 7.066, 11.466], [2.705, 0.293, 20.38], [7.663, 5.432, 18.835], [1.283, 2.106, 22.814], [8.003, -1.395, 24.196], [6.535, 0.393, 19.426], [4.002, 5.611, 22.621], [2.756, -1.393, 24.206], [5.417, 0.357, 23.095], [7.678, 2.128, 18.915], [1.282, 7.312, 19.472], [1.186, 0.48, 18.945], [9.254, 2.109, 22.61], [-0.106, 0.406, 20.861], [9.253, -1.392, 22.614], [4.052, 0.36, 24.572], [5.36, -1.37, 19.042], [4.002, -1.389, 22.618], [0.17, 3.857, 23.096], [-0.076, 2.228, 18.948], [-0.056, 5.62, 18.995], [7.859, 0.42, 20.905], [9.251, 5.608, 22.611], [1.282, 5.609, 22.816], [2.634, 7.309, 20.934], [9.3, 0.36, 24.57], [6.86, 7.358, 24.62], [6.86, 3.853, 24.625], [6.397, 7.215, 19.12], [5.417, 7.357, 23.098], [2.427, 2.316, 18.863], [8.157, 0.761, 11.869], [1.61, 0.358, 24.631], [9.025, 5.634, 20.44], [9.104, -1.301, 20.41], [-0.086, 3.87, 20.967], [1.611, 7.358, 24.63], [-0.117, 7.343, 20.982], [2.755, 5.607, 24.207], [6.532, -1.393, 22.804], [4.002, 2.115, 22.62], [1.282, -1.393, 22.817], [5.166, 7.299, 20.875], [0.17, 0.357, 23.099], [5.144, 0.37, 20.97], [6.47, 3.81, 19.421], [5.172, 3.836, 20.963], [9.302, 7.354, 24.57], [8.006, 5.604, 24.197], [9.074, 2.102, 20.499], [6.859, 0.355, 24.619], [3.837, -1.454, 20.433], [3.807, 5.593, 20.52], [0.169, 7.356, 23.099], [1.242, 3.904, 19.439], [6.532, 2.107, 22.805], [2.653, 3.851, 20.86], [7.898, 3.862, 20.801], [0.104, -1.472, 19.033], [6.529, 5.605, 22.812], [2.755, 2.107, 24.206], [9.301, 3.855, 24.567], [8.005, 2.105, 24.195], [1.249, 0.3, 17.059], [7.928, 7.42, 20.416], [4.052, 3.858, 24.582], [6.102, 2.942, 14.958], [1.609, 3.858, 24.626], [3.775, 2.068, 20.441], [6.504, 7.506, 17.084], [2.42, 5.585, 18.967], [4.054, 7.36, 24.576], [5.415, 3.855, 23.103], [4.306, 8.647, 12.078], [3.964, -1.695, 16.356], [4.973, 0.191, 13.766], [1.878, 7.571, 12.284], [6.763, 1.399, 13.313], [9.688, 8.963, 16.306], [5.194, 2.094, 18.976], [3.36, 2.309, 15.987], [5.169, 7.189, 13.162], [9.118, 2.287, 16.346], [5.189, 5.509, 18.997], [0.635, 9.176, 12.52], [7.576, 6.122, 16.174], [7.945, -0.916, 18.755]]}, "run_times": ["melt and quench of 2 cells with the learned potential PET-MAD, 64 runs (158 atoms): 2,548 to 8,130 s each on 4 vCPUs (AMD EPYC, Intel Xeon).", "r²SCAN relaxation, 119 runs (158 atoms): 164 to 1,508 s each on 16 vCPUs (AMD EPYC, Intel Xeon).", "HSE06 single point, 3 runs (158 atoms): 474 to 675 s each on 16 vCPUs (AMD EPYC)."]}